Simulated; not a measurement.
{"formula": "Cu2In2SeS3", "space_group": "C2", "property": "self-trapping of a carrier as a small polaron", "of": {"carrier": "hole"}, "method": {"name": "r²SCAN supercell at one k-point, searched from several distortions in PBEsol, with the carrier's self-interaction avoided by taking its energy from an orbital of the distorted, neutral cell and its forces from a run with a twentieth of it", "program": "VASP 6.6.1, with our DFT code for the permittivities", "known_error": "In 34 cases in oxides and halides, of which only three were free holes, it agreed with measurement on whether a carrier traps itself."}, "notes": ["A starting distortion around a single atom was calculated for Cu, S and Se, and for no other element.", "Only a few of the crystal's bonds and sites were distorted, so a trap elsewhere isn't ruled out.", "The remaining notes are on the crystal's structure and ground state.", "r²SCAN puts Cu's and Ag's filled d levels too high, so such a compound's gap is typically 0.6 to 1.1 eV too narrow, and can close."], "structure": {"cell": {"a": 12.565, "b": 5.593, "c": 5.586, "beta": 116.28}, "sites": [["Cu", "4c", 0.1324, 0, 0.3984], ["In", "4c", 0.1263, 0.4805, 0.8717], ["Se", "2a", 0, 0.7727, 0], ["S", "2b", 0, 0.2086, 0.5], ["S", "4c", 0.25, 0.7368, 0.7243]], "relaxed_in": "r²SCAN", "starting_structure": "a calculated one from the Open Quantum Materials Database"}, "values": {"trapping_energy_eV": 0.0}, "ground_state": {"method": "r²SCAN", "program": "our DFT code", "energy_above_hull_meV_per_atom": 3, "magnetic_order": "none"}, "notes_on_the_results": {"notes": ["The supercell has 48 atoms, and its images lie 10.5 Å apart. In that cell, at one mean-value k-point, away from Γ, VASP relaxed seven starting distortions with PBEsol, in which none bound the hole, and then the likeliest of them with r²SCAN. In r²SCAN, at that k-point, the undistorted cell's highest filled orbital is 66% on Cu, 25% on S and 6% on Se, counting only what lies within spheres about the atoms.", "No self-trapped hole was found. From the likeliest starting structure it spread too far to count as localised in both functionals, even when the forces that it exerts on the atoms were artificially increased. So the trapping energy is given as 0. A large polaron, wider than the cell, isn't ruled out."]}, "run_times": {"this_property": ["Our DFT code, r²SCAN single point (8 atoms, 48 k-points): 8 s on 4 vCPUs (AMD EPYC).", "Our DFT code, r²SCAN DFPT permittivity and Born charges with their ground state (8 atoms, 48 k-points): 1.9 min on 16 vCPUs (AMD EPYC).", "Our DFT code, r²SCAN DFPT Γ-point phonons with their ground state (8 atoms, 48 k-points): 12 min on 16 vCPUs (AMD EPYC)."]}}